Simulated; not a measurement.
{"formula": "LaPtIn", "space_group": "Pnma", "property": "optical response and colour of a metal", "method": {"name": "r²SCAN", "program": "dft", "known_error": "In our tests on 21 metals, its reflectance near 633 nm missed the measured one by 4 percentage points in the median, but by 19 to 28 in copper, TiN and AuAl₂, and in an earlier test by 38 in VN."}, "notes": ["The spectrum is that of independent particles, without local fields or spin–orbit coupling. The free electrons' damping isn't calculated, but taken as 0.1 eV. The transitions between bands are smeared by 0.1 eV, and their lifetimes, which would smooth peaks and dips, are left out.", "A reflectance is a flat surface's at normal incidence, and the colour is that of its mirror reflection in daylight. They and ε are means over polarisations. The film is free-standing and has that mean ε, and the sunlight is AM1.5G. The sphere is far smaller than the wavelength, and a value for a range is a mean over photon energy.", "r²SCAN misplaces the f levels of La, so the transitions from or to them are unreliable.", "The lowest plasmon is taken as the first energy at which ε₁ rises through zero with an ε₂ under 2, or under 5 if that zero is sharp. The strongest peak of energy loss can lie far higher. Over 8 eV ε₁ often grazes zero, so the plasmon can be many eV wide, and another zero could have counted. Its energy hasn't been tested against measurement."], "values": {"unscreened_plasma_energy_of_free_electrons_eV": 2.99, "least_unscreened_plasma_energy_over_polarisations_eV": 2.35, "polarisation_of_plasmon_and_onset": "along b", "lowest_plasmon_eV": 12.44, "interband_onset_eV": null, "reflectance_percent": {"450 nm": 48, "550 nm": 49, "633 nm": 49, "650 nm": 51}, "permittivity_at_633_nm": {"ε1": 0.47, "ε2": 14}, "interband_ε2": {"0.5 eV": 52, "0.75 eV": 52, "1 eV": 45, "1.25 eV": 36, "1.5 eV": 24, "2 eV": 14, "3 eV": 12, "5 eV": 8.0}, "colour_CIELAB": {"L*": 75, "a*": -1, "b*": 1, "C*": 1}, "sunlight_absorbed_by_an_opaque_piece_percent": 43, "daylight_through_a_10_nm_film_percent": 28, "width_of_hyperbolic_range_eV": 0.0, "absorption_of_a_small_sphere_in_water_um2_per_um3": {"400 to 700 nm": 18, "700 to 1350 nm": 5.1}, "mean_interband_ε2_from_800_to_2500_nm": 42}, "structure": {"cell": {"a": 7.359, "b": 4.63, "c": 8.433}, "sites": [["La", "4c", 0.0377, 0.25, 0.1808], ["Pt", "4c", 0.2582, 0.25, 0.8839], ["In", "4c", 0.1427, 0.25, 0.5643]], "relaxed_in": "r²SCAN", "starting_structure": "a calculated one from the Alexandria database"}, "ground_state": {"method": "r²SCAN", "program": "dft", "energy_above_hull_meV_per_atom": 17, "magnetic_order": "none"}, "notes_on_the_results": {"notes": ["The free electrons' plasma energy is 2.99 eV (3.1 along a, 3.5 along b and 2.4 along c). The plasmon is given for light polarised along b, where the crystal conducts best. That polarisation's ε₁ first rises through zero at 0.43 eV, but with an ε₂ of 65 that is too damped to count as a plasmon. The lowest zero that is sharp, or has little loss, is the plasmon at 12.44 eV.", "For light polarised along b, the ε₂ of the transitions between bands is already over 1 at 0.3 eV, the lowest energy that is looked at, so no onset is given. A clear window, in which it stays under 1 just above the plasmon, is looked for only where the plasmon lies under 5 eV.", "At 633 nm, by axis, ε is −3.8 + 13i along a, −1.0 + 9.6i along b and 6.2 + 20i along c. Depending on the polarisation, it reflects 54% along a, 44% along b and 49% along c, a contrast of 10 points.", "The absorption of a small sphere of it in water has no strong, clear peak between 0.5 and 5 eV, but rises to 64 μm² per μm³ by 5 eV. The sphere's plasmon needs ε₁ near −3.5 and a small ε₂.", "From 1.65 eV to 3.49 eV, ε₁ is negative for one polarisation and positive for another, and that is the widest of several such stretches. But to count as hyperbolic it has to be larger in size than ε₂ in both, and no such range is 0.05 eV wide. Within that stretch it comes nearest at 1.93 eV, where ε is −4.3 + 14i along a, −1.8 + 9.5i along b and 5.9 + 20i along c.", "The remaining notes are on the crystal's structure and ground state.", "The crystal lies 17 meV per atom above another structure of this formula, one from the Materials Project in space group P-62m."]}, "run_times": {"this_property": ["r²SCAN single point with independent-particle optics (12 atoms, 224 k-points, 112-point k-mesh for the optics, 235 bands, k·p interpolation between the k-points): 4.0 min on 4 vCPUs (Intel Xeon)."]}}